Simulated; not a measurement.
{"material": "RhBi on F-terminated diamond(110)", "family": "contacts to diamond", "design": {"semiconductor": "diamond", "face": "(110)", "contact": "RhBi", "termination": "F"}, "name": "RhBi on F-terminated diamond(110)", "semiconductor": "diamond", "semiconductor_face": "(110)", "contact": "RhBi", "contact_structure": "relaxed from COD 9008914", "contact_space_group": "P6_3/mmc", "spin": "none, so any magnetic order is left out", "terminating_element": "F", "segregated_element": null, "method": "Periodic cells of alternating semiconductor and contact, each with two interfaces and its own orientation of the contact, which takes the strain. The learned potential PET-MAD chose each cell's endings and arrangement. Our DFT code then relaxed all but the semiconductor's middle in r²SCAN (PAW, 480 eV). A barrier joins r²SCAN's Fermi level to the bulk's HSE06 band edges through the electrostatic potential in that middle, with spin–orbit coupling in the valence edge. It and the interface energy are means of the cell's two interfaces. The interface energy is against the bulk semiconductor and the strained contact, whose strain energy is the learned potential's, at the chemical potentials given, which are in the middle of any range that is left free, and against the pure element for any added atoms. That with no reservoir has each cell at the potentials that favour it least, of those that the two crystals allow. A relaxation has settled once its forces are under 0.12 eV/Å and the next step promises under 0.03 eV, or once they are under 0.35 eV/Å and two steps have gained under 0.03 eV.", "check_against_measurements": {"summary": "This method failed its comparison with measurements on such contacts. Against published hole barriers of 38 contacts on bare or terminated diamond, it was 0.62 eV off (root mean square), and 0.31 eV too high on average. The difference between two contacts or terminations was 0.66 eV off, which ties with the 0.67 eV of predicting none. Compounds and interface energies are unchecked. That comparison came before terminated faces were made to keep their order, and a rerun of most of those cases was no better. The calculated gap is 5.30 eV, against a measured 5.47 (as quoted by Baumann and Nemanich, Journal of Applied Physics 83, 2072, 1998). So these values are this method's, and aren't known to be a real contact's.", "properties": {}}, "notes": ["with one cell, the barrier is that of the arrangement found, and another search could give a different one", "the interface energy includes the added atoms' binding, against their own gas or crystal, so it can be negative", "every interface is clean and at 0 K; the search lets the outer 3 to 4 Å of each crystal mix, which for a reactive metal can take up most or all of the contact, as that may be only 11 Å thick", "the search is short and can miss the lowest arrangement, and the barriers have no image lowering or band bending", "the k-mesh is shifted to leave out the zone's centre, so states at a band's very edge aren't sampled; a negative barrier means that the Fermi level lies in the band, and its size is rough", "VASP supplied the band edges' small steps from the k-mesh to the true extrema, and the spin–orbit shift", "each face has one terminating atom for each of its outer atoms, and the search favoured arrangements that keep that layer on it under the contact"], "electron_barrier_eV": 0.86, "hole_barrier_eV": 4.43, "hse06_band_gap_eV": 5.3, "interface_energy_J_per_m2": -4.23, "interface_energy_with_no_reservoir_J_per_m2": -4.12, "values_are": "means over the cells", "cells_without_a_result": 0, "barrier_standard_error_eV": 0.23, "barrier_standard_error_is": "from the 0.23 eV by which such a contact's cells usually scatter", "chemical_potentials_against_the_elements_eV": {"C": 0.0, "Rh": -0.19, "Bi": -0.19}, "cells": [{"contact_face": "(0001)", "contact_strains_percent": [6.7, -5.2], "area_angstrom2": 44.8, "formula": "C160Bi18F20Rh15", "electron_barrier_eV": 0.86, "hole_barrier_eV": 4.43, "interface_energy_J_per_m2": -4.23, "k_mesh": [6, 4, 1], "largest_force_eV_per_angstrom": 0.302, "relaxation_settled": true, "thickest_mixed_layer_angstrom": 0.0, "contact_atoms": 33, "contact_atoms_over_3.6_angstrom_from_the_semiconductors": 33, "structure_from_the_learned_potential": {"lattice_angstrom": [[2.518, 3.561, 0.0], [-7.553, 7.121, 0.0], [-2.18, 0.656, 41.394]], "species": ["Bi", "Bi", "Bi", "Rh", "Rh", "Rh", "Bi", "Bi", "Bi", "F", "F", "F", "F", "F", "F", "F", "F", "F", "F", "C", "C", "C", "C", "C", "C", "C", "C", "C", "C", "C", "C", "C", "C", "C", "C", "C", "C", "C", "C", "C", "C", "C", "C", "C", "C", "C", "C", "C", "C", "C", "C", "C", "C", "C", "C", "C", "C", "C", "C", "C", "C", "C", "C", "C", "C", "C", "C", "C", "C", "C", "C", "C", "C", "C", "C", "C", "C", "C", "C", "C", "C", "C", "C", "C", "C", "C", "C", "C", "C", "C", "C", "C", "C", "C", "C", "C", "C", "C", "C", "C", "C", "C", "C", "C", "C", "C", "C", "C", "C", "C", "C", "C", "C", "C", "C", "C", "C", "C", "C", "C", "C", "C", "C", "C", "C", "C", "C", "C", "C", "C", "C", "C", "C", "C", "C", "C", "C", "C", "C", "C", "C", "C", "C", "C", "C", "C", "C", "C", "C", "C", "C", "C", "C", "C", "C", "C", "C", "C", "C", "C", "C", "C", "C", "C", "C", "C", "C", "C", "C", "C", "C", "C", "C", "C", "C", "C", "C", "C", "C", "F", "F", "F", "F", "F", "F", "F", "F", "F", "F", "Bi", "Bi", "Bi", "Rh", "Rh", "Rh", "Bi", "Bi", "Bi", "Rh", "Rh", "Rh", "Bi", "Bi", "Bi", "Rh", "Rh", "Rh", "Bi", "Bi", "Bi", "Rh", "Rh", "Rh"], "cartesian_positions_angstrom": [[-2.942, 7.319, -16.455], [-1.259, 3.769, -16.456], [-7.141, 7.321, -16.448], [0.833, 4.957, -15.066], [-3.368, 4.936, -15.064], [-5.04, 8.496, -15.064], [0.474, 2.575, -13.72], [-1.217, 6.121, -13.71], [-5.406, 6.123, -13.713], [-3.775, 4.869, -10.639], [-1.261, 1.319, -10.637], [-6.296, 8.417, -10.64], [-1.266, 4.852, -10.628], [-3.779, 8.432, -10.634], [-5.037, 10.277, -10.622], [-5.031, 6.712, -10.625], [-2.528, 3.156, -10.614], [-2.51, 6.712, -10.616], [-0.007, 3.158, -10.613], [-3.771, 5.364, -9.377], [-1.261, 1.806, -9.375], [-5.035, 9.761, -9.372], [-2.513, 6.197, -9.366], [-3.775, 8.932, -9.376], [1.258, 1.807, -9.38], [-1.258, 5.362, -9.376], [-2.521, 2.635, -9.367], [-0.006, 2.638, -9.365], [-5.03, 6.2, -9.37], [-3.775, 4.434, -8.18], [-2.516, 7.133, -8.173], [1.257, 4.434, -8.181], [-1.262, 4.432, -8.177], [-2.518, 3.57, -8.174], [-3.771, 7.999, -8.174], [-6.297, 7.998, -8.177], [0.001, 0.012, -8.172], [-5.029, 7.13, -8.174], [-0.002, 3.569, -8.172], [-5.034, 9.787, -6.916], [-0.002, 2.668, -6.91], [-2.518, 2.66, -6.919], [-3.775, 8.905, -6.914], [-1.262, 5.339, -6.92], [-2.52, 6.227, -6.919], [-1.257, 1.776, -6.92], [-3.774, 5.338, -6.922], [-5.032, 6.228, -6.914], [-6.292, 8.9, -6.912], [-3.774, 8.005, -5.663], [0.002, -0.001, -5.66], [-5.036, 7.117, -5.664], [0.004, 3.555, -5.654], [-3.782, 4.45, -5.666], [-1.259, 4.447, -5.66], [-2.516, 7.112, -5.662], [-6.292, 8.008, -5.658], [1.259, 4.45, -5.659], [-2.521, 3.556, -5.664], [-2.515, 6.226, -4.406], [0.002, 2.67, -4.396], [-2.518, 2.671, -4.403], [-3.771, 5.339, -4.407], [-5.035, 6.226, -4.407], [-5.034, 9.787, -4.405], [-3.777, 8.899, -4.406], [-1.255, 5.343, -4.402], [1.258, 1.781, -4.406], [-1.257, 1.786, -4.406], [-5.036, 7.121, -3.147], [-3.777, 8.011, -3.147], [-2.518, 3.561, -3.147], [-1.259, 4.451, -3.147], [-2.518, 7.121, -3.147], [-3.777, 4.451, -3.147], [-5.036, 10.682, -3.147], [-6.294, 8.011, -3.147], [0.0, 3.561, -3.147], [1.259, 4.451, -3.147], [-3.777, 8.902, -1.888], [-5.036, 6.231, -1.888], [-1.259, 5.341, -1.888], [-2.518, 2.67, -1.888], [-3.777, 5.341, -1.888], [-2.518, 6.231, -1.888], [1.259, 1.78, -1.888], [-5.036, 9.792, -1.888], [-1.259, 1.78, -1.888], [0.0, 2.67, -1.888], [-5.036, 7.121, -0.629], [-3.777, 8.011, -0.629], [-2.518, 3.561, -0.629], [-1.259, 4.451, -0.629], [-2.518, 7.121, -0.629], [-3.777, 4.451, -0.629], [-7.553, 7.121, -0.629], [-6.294, 8.011, -0.629], [0.0, 3.561, -0.629], [1.259, 4.451, -0.629], [-3.777, 8.902, 0.629], [-5.036, 6.231, 0.629], [-1.259, 5.341, 0.629], [-2.518, 2.67, 0.629], [-3.777, 5.341, 0.629], [-2.518, 6.231, 0.629], [1.259, 1.78, 0.629], [-5.036, 9.792, 0.629], [-1.259, 1.78, 0.629], [0.0, 2.67, 0.629], [-5.036, 7.121, 1.888], [-3.777, 8.011, 1.888], [-2.518, 3.561, 1.888], [-1.259, 4.451, 1.888], [-2.518, 7.121, 1.888], [-3.777, 4.451, 1.888], [-5.036, 10.682, 1.888], [-6.294, 8.011, 1.888], [0.0, 3.561, 1.888], [1.259, 4.451, 1.888], [-3.777, 8.902, 3.147], [-5.036, 6.231, 3.147], [-1.259, 5.341, 3.147], [-2.518, 2.67, 3.147], [-3.777, 5.341, 3.147], [-2.518, 6.231, 3.147], [-6.294, 8.902, 3.147], [-5.036, 9.792, 3.147], [-1.259, 1.78, 3.147], [0.0, 2.67, 3.147], [-2.52, 3.57, 4.404], [-2.52, 7.128, 4.404], [1.26, 4.449, 4.405], [-3.781, 8.011, 4.405], [-1.258, 4.451, 4.408], [-3.78, 4.452, 4.401], [-5.04, 7.126, 4.407], [0.001, 3.563, 4.406], [0.001, 0.001, 4.406], [-6.298, 8.011, 4.404], [-2.523, 6.237, 5.662], [-1.258, 1.78, 5.66], [-1.263, 5.346, 5.66], [-3.778, 5.343, 5.656], [-2.516, 2.673, 5.658], [-3.778, 8.9, 5.661], [-5.038, 6.234, 5.667], [1.26, 1.774, 5.662], [-5.037, 9.792, 5.664], [0.003, 2.668, 5.663], [-3.775, 4.456, 6.91], [-2.517, 3.566, 6.914], [1.257, 4.452, 6.914], [-5.033, 7.126, 6.926], [-3.776, 8.017, 6.919], [-2.516, 7.129, 6.92], [-1.256, 4.453, 6.914], [-6.296, 8.013, 6.921], [-0.002, 3.562, 6.917], [-7.554, 7.122, 6.922], [-3.774, 5.357, 8.167], [-1.262, 1.797, 8.17], [-2.521, 2.662, 8.176], [1.255, 1.798, 8.178], [-1.261, 5.357, 8.171], [-3.774, 8.919, 8.177], [-5.033, 6.217, 8.183], [-0.003, 2.658, 8.178], [-2.517, 6.22, 8.176], [-5.035, 9.776, 8.182], [-3.777, 4.425, 9.357], [1.256, 4.426, 9.362], [-6.295, 7.984, 9.37], [-3.777, 7.986, 9.374], [-1.262, 4.428, 9.367], [-2.519, 3.593, 9.375], [-5.038, 7.152, 9.382], [-2.516, 7.152, 9.377], [-0.004, 0.029, 9.377], [-0.003, 3.594, 9.379], [-3.767, 4.972, 10.598], [-1.259, 1.405, 10.603], [-3.766, 8.519, 10.622], [-6.298, 8.516, 10.613], [-1.268, 4.955, 10.613], [-5.035, 6.662, 10.648], [-2.526, 3.099, 10.638], [-5.043, 10.225, 10.646], [-0.003, 3.102, 10.645], [-2.512, 6.672, 10.648], [-5.071, 7.967, 13.631], [-3.392, 4.398, 13.64], [0.802, 4.402, 13.634], [-1.245, 5.588, 14.98], [-5.441, 5.599, 14.967], [0.432, 2.03, 14.972], [-1.665, 3.207, 16.375], [-3.344, 6.774, 16.369], [-5.024, 10.33, 16.37], [0.389, 2.037, 17.819], [-5.485, 5.6, 17.816], [-1.29, 5.598, 17.82], [0.766, 4.416, 19.223], [-5.108, 7.978, 19.222], [-3.431, 4.418, 19.222], [0.382, 2.033, 20.658], [-5.494, 5.596, 20.655], [-1.297, 5.594, 20.656], [-5.039, 10.331, 22.092], [-3.359, 6.771, 22.088], [-1.679, 3.211, 22.09], [0.372, 2.03, 23.492], [-5.501, 5.591, 23.488], [-1.302, 5.594, 23.489]]}, "structure_relaxed_in_r2scan": {"lattice_angstrom": [[2.518, 3.561, 0.0], [-7.553, 7.121, 0.0], [-2.189, 0.665, 42.394]], "species": ["Bi", "Bi", "Bi", "Rh", "Rh", "Rh", "Bi", "Bi", "Bi", "F", "F", "F", "F", "F", "F", "F", "F", "F", "F", "C", "C", "C", "C", "C", "C", "C", "C", "C", "C", "C", "C", "C", "C", "C", "C", "C", "C", "C", "C", "C", "C", "C", "C", "C", "C", "C", "C", "C", "C", "C", "C", "C", "C", "C", "C", "C", "C", "C", "C", "C", "C", "C", "C", "C", "C", "C", "C", "C", "C", "C", "C", "C", "C", "C", "C", "C", "C", "C", "C", "C", "C", "C", "C", "C", "C", "C", "C", "C", "C", "C", "C", "C", "C", "C", "C", "C", "C", "C", "C", "C", "C", "C", "C", "C", "C", "C", "C", "C", "C", "C", "C", "C", "C", "C", "C", "C", "C", "C", "C", "C", "C", "C", "C", "C", "C", "C", "C", "C", "C", "C", "C", "C", "C", "C", "C", "C", "C", "C", "C", "C", "C", "C", "C", "C", "C", "C", "C", "C", "C", "C", "C", "C", "C", "C", "C", "C", "C", "C", "C", "C", "C", "C", "C", "C", "C", "C", "C", "C", "C", "C", "C", "C", "C", "C", "C", "C", "C", "C", "C", "F", "F", "F", "F", "F", "F", "F", "F", "F", "F", "Bi", "Bi", "Bi", "Rh", "Rh", "Rh", "Bi", "Bi", "Bi", "Rh", "Rh", "Rh", "Bi", "Bi", "Bi", "Rh", "Rh", "Rh", "Bi", "Bi", "Bi", "Rh", "Rh", "Rh"], "cartesian_positions_angstrom": [[-2.94, 7.309, -17.061], [-1.258, 3.757, -17.061], [-7.141, 7.309, -17.054], [0.832, 4.944, -15.654], [-3.363, 4.926, -15.654], [-5.04, 8.484, -15.653], [0.478, 2.568, -14.237], [-1.21, 6.122, -14.227], [-5.401, 6.116, -14.231], [-3.781, 4.873, -10.63], [-1.255, 1.324, -10.637], [-6.306, 8.432, -10.634], [-1.253, 4.865, -10.631], [-3.777, 8.442, -10.635], [-5.035, 10.284, -10.617], [-5.032, 6.72, -10.614], [-2.513, 3.159, -10.615], [-2.513, 6.716, -10.612], [-0.008, 3.17, -10.614], [-3.776, 5.37, -9.382], [-1.258, 1.811, -9.386], [-5.037, 9.768, -9.378], [-2.515, 6.204, -9.372], [-3.778, 8.932, -9.384], [1.256, 1.81, -9.386], [-1.256, 5.368, -9.384], [-2.516, 2.646, -9.376], [-0.001, 2.65, -9.378], [-5.034, 6.206, -9.376], [-3.776, 4.441, -8.18], [-2.517, 7.137, -8.177], [1.259, 4.442, -8.183], [-1.259, 4.441, -8.181], [-2.518, 3.576, -8.179], [-3.778, 8.001, -8.182], [-6.293, 8.003, -8.182], [-0.0, 0.017, -8.181], [-5.036, 7.134, -8.178], [-0.0, 3.577, -8.18], [-5.036, 9.793, -6.926], [0.001, 2.672, -6.924], [-2.518, 2.672, -6.924], [-3.776, 8.905, -6.924], [-1.259, 5.343, -6.922], [-2.518, 6.231, -6.923], [-1.258, 1.784, -6.924], [-3.776, 5.342, -6.921], [-5.034, 6.231, -6.922], [-6.294, 8.904, -6.922], [-3.778, 8.013, -5.666], [0.001, -0.0, -5.667], [-5.036, 7.122, -5.665], [0.001, 3.561, -5.664], [-3.776, 4.45, -5.664], [-1.259, 4.452, -5.663], [-2.519, 7.123, -5.665], [-6.294, 8.013, -5.663], [1.26, 4.452, -5.667], [-2.517, 3.559, -5.664], [-2.518, 6.232, -4.407], [-0.0, 2.672, -4.405], [-2.517, 2.67, -4.404], [-3.778, 5.342, -4.405], [-5.037, 6.232, -4.407], [-5.036, 9.793, -4.407], [-3.778, 8.902, -4.406], [-1.26, 5.342, -4.404], [1.258, 1.782, -4.405], [-1.258, 1.781, -4.407], [-5.036, 7.121, -3.147], [-3.777, 8.011, -3.147], [-2.518, 3.561, -3.147], [-1.259, 4.451, -3.147], [-2.518, 7.121, -3.147], [-3.777, 4.451, -3.147], [-5.036, 10.682, -3.147], [-6.294, 8.011, -3.147], [0.0, 3.561, -3.147], [1.259, 4.451, -3.147], [-3.777, 8.902, -1.888], [-5.036, 6.231, -1.888], [-1.259, 5.341, -1.888], [-2.518, 2.67, -1.888], [-3.777, 5.341, -1.888], [-2.518, 6.231, -1.888], [1.259, 1.78, -1.888], [-5.036, 9.792, -1.888], [-1.259, 1.78, -1.888], [0.0, 2.67, -1.888], [-5.036, 7.121, -0.629], [-3.777, 8.011, -0.629], [-2.518, 3.561, -0.629], [-1.259, 4.451, -0.629], [-2.518, 7.121, -0.629], [-3.777, 4.451, -0.629], [-7.553, 7.121, -0.629], [-6.294, 8.011, -0.629], [0.0, 3.561, -0.629], [1.259, 4.451, -0.629], [-3.777, 8.902, 0.629], [-5.036, 6.231, 0.629], [-1.259, 5.341, 0.629], [-2.518, 2.67, 0.629], [-3.777, 5.341, 0.629], [-2.518, 6.231, 0.629], [1.259, 1.78, 0.629], [-5.036, 9.792, 0.629], [-1.259, 1.78, 0.629], [0.0, 2.67, 0.629], [-5.036, 7.121, 1.888], [-3.777, 8.011, 1.888], [-2.518, 3.561, 1.888], [-1.259, 4.451, 1.888], [-2.518, 7.121, 1.888], [-3.777, 4.451, 1.888], [-5.036, 10.682, 1.888], [-6.294, 8.011, 1.888], [0.0, 3.561, 1.888], [1.259, 4.451, 1.888], [-3.777, 8.902, 3.147], [-5.036, 6.231, 3.147], [-1.259, 5.341, 3.147], [-2.518, 2.67, 3.147], [-3.777, 5.341, 3.147], [-2.518, 6.231, 3.147], [-6.294, 8.902, 3.147], [-5.036, 9.792, 3.147], [-1.259, 1.78, 3.147], [0.0, 2.67, 3.147], [-2.518, 3.56, 4.406], [-2.516, 7.12, 4.406], [1.259, 4.452, 4.406], [-3.775, 8.01, 4.404], [-1.259, 4.451, 4.405], [-3.776, 4.451, 4.404], [-5.035, 7.122, 4.405], [0.0, 3.562, 4.405], [0.0, 0.001, 4.404], [-6.294, 8.012, 4.405], [-2.516, 6.23, 5.665], [-1.26, 1.78, 5.664], [-1.258, 5.338, 5.666], [-3.775, 5.339, 5.663], [-2.519, 2.671, 5.666], [-3.776, 8.901, 5.662], [-5.034, 6.23, 5.663], [1.257, 1.783, 5.662], [-5.035, 9.792, 5.663], [-0.002, 2.673, 5.666], [-3.778, 4.451, 6.922], [-2.52, 3.561, 6.926], [1.257, 4.452, 6.921], [-5.036, 7.122, 6.921], [-3.776, 8.01, 6.919], [-2.518, 7.121, 6.923], [-1.261, 4.45, 6.925], [-6.295, 8.012, 6.918], [-0.002, 3.563, 6.925], [-7.554, 7.124, 6.922], [-3.779, 5.354, 8.175], [-1.258, 1.792, 8.176], [-2.517, 2.657, 8.185], [1.259, 1.792, 8.174], [-1.259, 5.354, 8.179], [-3.778, 8.912, 8.174], [-5.038, 6.218, 8.18], [0.0, 2.658, 8.184], [-2.519, 6.217, 8.183], [-5.036, 9.779, 8.181], [-3.777, 4.428, 9.37], [1.259, 4.428, 9.372], [-6.295, 7.987, 9.371], [-3.778, 7.987, 9.373], [-1.259, 4.427, 9.376], [-2.518, 3.59, 9.386], [-5.036, 7.15, 9.382], [-2.518, 7.151, 9.384], [-0.0, 0.029, 9.383], [-0.0, 3.591, 9.386], [-3.769, 4.963, 10.6], [-1.253, 1.402, 10.602], [-3.772, 8.518, 10.605], [-6.292, 8.519, 10.603], [-1.256, 4.953, 10.61], [-5.041, 6.661, 10.636], [-2.526, 3.104, 10.64], [-5.04, 10.225, 10.638], [-0.0, 3.107, 10.641], [-2.524, 6.668, 10.64], [-5.071, 7.973, 14.06], [-3.395, 4.404, 14.068], [0.801, 4.402, 14.065], [-1.24, 5.594, 15.47], [-5.436, 5.607, 15.466], [0.437, 2.034, 15.468], [-1.663, 3.215, 16.876], [-3.339, 6.782, 16.872], [-5.022, 10.337, 16.876], [0.391, 2.037, 18.3], [-5.481, 5.601, 18.298], [-1.287, 5.598, 18.3], [0.762, 4.416, 19.679], [-5.111, 7.978, 19.677], [-3.434, 4.416, 19.677], [0.381, 2.035, 21.099], [-5.495, 5.598, 21.097], [-1.298, 5.596, 21.098], [-5.037, 10.337, 22.521], [-3.358, 6.777, 22.518], [-1.678, 3.217, 22.52], [0.367, 2.033, 23.902], [-5.504, 5.594, 23.899], [-1.308, 5.598, 23.9]]}}], "notes_on_the_results": {"notes": ["the search could add or remove atoms at the chemical potentials given, as if from a reservoir, and the interface energy includes what that gained; had the two crystals been their only source, with pure elements left over, the same cells would give −4.12 J/m², or less if those elements reacted in turn"]}, "run_times": ["structure search with the learned potential PET-MAD (213 atoms): 2,165 s on 16 vCPUs (AMD EPYC).", "r²SCAN relaxation in our DFT code (213 atoms): 1,144 s on 16 vCPUs (Intel Xeon).", "r²SCAN single point in our DFT code (213 atoms): 1,606 s on 16 vCPUs (AMD EPYC)."]}